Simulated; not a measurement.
{"formula": "Yb2CdS4", "space_group": "Fd-3m", "property": "relaxed structure and ground state", "method": {"name": "PBEsol", "program": "dft", "in_general": "The crystal is relaxed with density functional theory in a plane-wave PAW code, using PBEsol, a GGA functional, with spin. DFT starts from a learned potential's guess (PET-MAD or PET-OMat) where that lies near the starting structure, and from the starting structure too where the guess goes far. A few collinear magnetic orders are tried wherever a moment survives, and the relaxation keeps the starting symmetry unless such an order lowers it. All this is at 0 K, for perfectly ordered crystals, without zero-point energy, spin–orbit coupling, a Hubbard U or long-range dispersion forces.", "caveats": ["PBEsol puts Yb's filled 4f levels too high, which narrows the gap of a compound of divalent Yb or closes it, and its volume can be 10% too small.", "The ground state's runs didn't search the filling of the open d or f shell, so a state of lower energy, perhaps with a gap, may have been missed."]}, "notes": ["PBEsol puts Yb's filled 4f levels too high, which narrows the gap of a compound of divalent Yb or closes it, and its volume can be 10% too small."], "values": {"volume_Å3_per_atom": 23.83, "density_g_per_cm3": 5.84, "formation_energy_eV_per_atom": -1.389, "band_gap_eV": 0.0, "magnetic_order": "antiferromagnetic", "net_spin_moment_μB_per_formula_unit": 0.0, "largest_atomic_spin_moment_μB": 0.45}, "structure": {"origin_choice": 2, "cell": {"a": 11.009}, "sites": [["Yb", "16c", 0, 0, 0], ["Cd", "8b", 0.375, 0.375, 0.375], ["S", "32e", 0.2429, 0.2429, 0.2429]], "relaxed_in": "PBEsol", "starting_structure": "a calculated one from the Materials Project", "before_relaxation": {"space_group": "Fd-3m", "origin_choice": 2, "cell": {"a": 11.348}, "sites": [["Yb", "16c", 0, 0, 0], ["Cd", "8b", 0.375, 0.375, 0.375], ["S", "32e", 0.2451, 0.2451, 0.2451]]}}, "notes_on_the_results": {"notes": ["Relaxed Yb₂CdS₄: space group Fd-3m, 14 atoms in the primitive cell, 23.83 Å³ per atom, 5.84 g/cm³", "Neighbours: Yb has 6 S at 2.68 Å [YbS₆ octahedron, angles 87 to 93°]. Cd has 4 S at 2.52 Å [CdS₄ tetrahedron]. S has 1 Cd at 2.52 Å and 3 Yb at 2.68 Å. The shortest Yb–Yb distance is 3.89 Å.", "Formation energy: −1.389 eV per atom, from fcc Yb (space group Fm-3m), hcp Cd (space group P6_3/mmc) and orthorhombic S₈ (space group Fddd).", "Magnetism: undecided, since the lowest states are too close to rank with confidence. One has a net moment of 1.1 μB per formula unit, and the results here are for another, which is antiferromagnetic, with no net moment. Spins are opposed in 1/3 of the Yb–Yb pairs at 3.89 Å. The spins form (100) layers 2.8 Å apart, two up and two down. The moments within atomic spheres, whose radii are about 0.4 of each atom's shortest bond and so grow with it, are Yb ±0.45; S ±0.05 and ±0.02 μB. DFT often gives a metal weak moments that the real one lacks, so these may not be real.", "This is the lowest state found from 14 collinear starts. On the structure relaxed from parallel spins, rougher runs with fewer k-points give the states these energies in meV per Yb, by the share of Yb–Yb pairs that are opposed: this order (1/3 at 3.89 Å and 2/3 at 6.74 Å), −1.3; parallel, 0; half at 3.89 Å and half at 6.74 Å, +0.6; 2/3 at 3.89 Å and 2/3 at 6.74 Å, +0.7. With the full k-points, and relaxed only where that promised a gain, this state lies 2.7 meV per Yb below parallel spins. Relaxing this order promised next to no gain, so its structure is the one to which the parallel start relaxed. The list leaves out further states, from +3.2 up.", "Band gap (PBEsol): none, so it is a metal. The density of states at the Fermi level, averaged over about 0.1 eV, is 1.39 per eV per atom."]}, "run_times": {"this_calculation": ["PBEsol single point, 17 runs (14 atoms): from 6 s (5×5×5 k-mesh, light settings) to 99 s (4×4×4 k-mesh, spin-polarised, light settings) on 4 vCPUs (Intel Xeon), summing to 13 min.", "PBEsol single point, 4 runs (spin-polarised): from 56 s (28 atoms, 64 k-points, light settings) to 4.5 min (28 atoms, 216 k-points) on 16 vCPUs, summing to 8.5 min.", "PBEsol relaxation (14 atoms, 5×5×5 k-mesh, spin-polarised, 6 steps): 23 s on 16 vCPUs (AMD EPYC).", "PBEsol single point with band energies (28 atoms, 216 k-points, bands at 42 k-points, spin-polarised): 6.3 min on 16 vCPUs (AMD EPYC).", "Together these used 4.9 vCPU-hours."]}}